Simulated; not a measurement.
{"title": "Electromigration barriers: the Zr vacancy on ZrSi2(021)", "crystal": {"formula": "ZrSi2", "structure": "C49", "space group": "Cmcm (63)", "r²SCAN conventional cell's edges in Å, and its angles": [3.688, 14.866, 3.666, 90.0, 90.0, 90.0]}, "face": "An ideal cut, bare and relaxed, with no search for a reconstruction or segregation. It has Si outermost. Of this plane's 6 ideal cuts it's the lowest in r²SCAN, at the exact composition. Of the 5 densest lattice planes that were compared, this has the lowest r²SCAN surface energy, as the mean of a cut's two sides. Those cuts are all between whole layers. A face with only part of its top layer wasn't among them, and can be lower.", "method": "Plane-wave PAW DFT, in a periodic slab of 162 atoms, 8.9 Å thick, with its lowest layers held, about 15 Å of vacuum and a dipole correction, at the perfect crystal's lattice at 0 K, with no spin–orbit coupling or zero-point energy. The learned potential PET-MAD proposed the starting structures, and gives none of the values. Structures and vibrations are r²SCAN's, without spin, with 0.25 eV of Gaussian smearing and k-points about 0.19 Å⁻¹ apart. Energies are single points on an interpolated mesh that is twice as fine, extrapolated from 0.15 eV of smearing to none, each with a search for lower electronic and magnetic states at 0.38 Å⁻¹. PBEsol and RPBE take those structures, scaled to their own volumes of the crystal. The smooth cutoff's middle is 360 eV in r²SCAN and 360 eV in the others. In our usual cell, of 90 sites, the defect came too near its own image, so the whole search was repeated in this wider one. Forms or routes that had seemed lower in a narrower cell were then tried in this one by DFT, where they fitted. The runs below include every cell's, and our tests of size began from the usual cells. The chemical potentials come from a bulk cell of 96 sites. The vibrations of the saddle of hop 18, the saddle of hop 20 and the saddle of hop 21 were run separately, in 76 minutes on an H100, and aren't among its listed runs.", "lab_check": "This method missed its lab check. The main method differed from 11 measured barriers of a metal's own adatom, on faces of Al, Cu, Ir, Rh and W, by 22% on average (9 too high), and gave no value for 1 more. Our limit for passing is 20%. Vacancies, formation energies and compounds' faces are unchecked.", "our_tests": "In r²SCAN, on pure metals, larger slabs moved 47 defects' easiest barriers on average by 5% of their mean size (0.29 eV at most, and 8 by over 10%), their formation energies by 10% (0.22 eV, and 22), and 39 activation energies by 4% (0.28 eV, and 7). Denser k-points moved barriers and activation energies by under 1% on average, and δD's prefactor by up to twofold. Compounds' faces weren't tested so. A search can miss a lower form or route. ", "about": "As this defect travels it carries 1 Zr atom the other way. A migration barrier is the highest saddle of the lowest route found on which the defect advances without end, over the lowest form that has the same atoms, which needn't lie on that route. How much it carries depends on its number too, so the activation energy adds its formation energy, with atoms taken from or given to the bulk. That is an effective energy at 300 °C, with the chemical potentials that the bulk's single defects set at the exact composition. δD is its number per area in equilibrium, with its vibrations' entropy, times its diffusion coefficient and an atom's volume, on a terrace with no steps or thermal expansion. Neither δD nor the activation energy is given where it forms for under 0.15 eV in this slab, since a face with so cheap a defect wouldn't stay as it was cut. Rates are from classical harmonic transition-state theory, with the forms in equilibrium with each other, and are poor for barriers under about 0.15 eV. All methods use r²SCAN's vibrations of all the free atoms, in which any mode under 0.8 THz counts as that, but for a saddle's unstable one. Diffusion is that of a walk on the listed hops. A hop with no prefactor of its own takes that of r²SCAN's limiting one, and a form with no vibrations of its own takes the entropy of r²SCAN's lowest. The walk's count of parallel paths can be threefold off. The temperatures stand for a working chip, an accelerated test and the hottest step in making its wiring, at zero pressure. The current's force isn't calculated here. Lengths are in Å, volumes in Å³, charges in e and moments in μB. Bader charges are rough, and are left out where the program found their basins unstable. In r²SCAN the Zr vacancy on (021) rests at 0 K as Si vacancy and Si on Zr's site, which is 0.58 eV lower, and its barrier counts from there.", "search": {"about": "The potential tried hops of near atoms of either element into an empty site, and of two in a chain where one alone fell back. The defect had to stay within about 5 Å across, with at most three further misplaced atoms or empty sites, and no deeper than 1.6 Å. It sought no saddle over 7 eV. r²SCAN screened the likely hops by single points, and refined the lowest routes by climbing-image elastic bands.", "on the potential": {"forms": 51, "elastic bands": 361}, "in r²SCAN": {"single points": 31, "relaxations": 27, "elastic bands": 31}}, "effective formation energy of its lowest form, eV": {"r²SCAN": 0.55, "PBEsol": 0.95, "RPBE": 0.63, "spread": "0.39 eV, or 56% of their mean size"}, "supercell": [[16.5951, -8.288, 0.0], [0.0, 16.5759, 0.0], [0.0, 0.0, 24.0]], "top layers of the clean face, in r²SCAN": {"Si": {"mean Bader charge": -0.67}, "Zr": {"mean Bader charge": 1.51}}, "forms, with energies over each method's lowest": [{"form": 1, "energy, eV": {"r²SCAN": 0.0, "PBEsol": 0.0, "RPBE": 0.0}, "in r²SCAN": {"parts": [{"part": "Si vacancy", "site's depth under the top": 0.0, "neighbours": {"Si": "1 at 2.03, 1 at 2.33, 1 at 3.88", "Zr": "1 at 2.91, 1 at 2.96, 1 at 3.00"}, "neighbours in the perfect cell": {"Si": "1 at 2.32", "Zr": "2 at 2.79, 2 at 2.84"}, "neighbours' mean Bader charges": {"Si": -0.43, "Zr": 1.48}}, {"part": "Si on Zr's site", "site's depth under the top": 1.1, "neighbours": {"Si": "1 at 2.29, 3 at 2.36", "Zr": "1 at 2.76"}, "Bader charge": -0.37}], "the parts' distances from each other, from an antisite's lattice site": [2.79], "other atoms far off any site, with that distance": [["Si", 1.34], ["Si", 0.97]], "structure": {"elements, in order": "Si36Zr18Si72Zr35", "positions": [[1.8439, 3.7713, 6.5], [1.8439, 0.3195, 6.8414], [1.8439, 7.7901, 8.4824], [1.8439, 4.3383, 8.8238], [3.6878, 12.0593, 6.5], [3.6878, 8.6075, 6.8414], [3.6878, -0.4979, 8.4824], [3.6878, 12.6263, 8.8238], [5.5317, 3.7713, 6.5], [5.5317, 0.3195, 6.8414], [5.5317, 7.7901, 8.4824], [5.5317, 4.3383, 8.8238], [7.3756, 12.0593, 6.5], [7.3756, 8.6075, 6.8414], [7.3756, -0.4979, 8.4824], [7.3756, 12.6263, 8.8238], [9.2195, 3.7713, 6.5], [9.2195, 0.3195, 6.8414], [9.2195, 7.7901, 8.4824], [9.2195, 4.3383, 8.8238], [11.0634, -4.5167, 6.5], [11.0634, 8.6075, 6.8414], [11.0634, -0.4979, 8.4824], [11.0634, -3.9497, 8.8238], [12.9073, 3.7713, 6.5], [12.9073, 0.3195, 6.8414], [12.9073, 7.7901, 8.4824], [12.9073, 4.3383, 8.8238], [14.7512, -4.5167, 6.5], [14.7512, 8.6075, 6.8414], [14.7512, -0.4979, 8.4824], [14.7512, -3.9497, 8.8238], [0.0, 12.0593, 6.5], [0.0, 8.6075, 6.8414], [0.0, 16.0781, 8.4824], [0.0, 12.6263, 8.8238], [3.6878, 5.8723, 7.5363], [3.6878, 2.2373, 7.7874], [5.5317, -2.4157, 7.5363], [5.5317, 10.5253, 7.7874], [7.3756, 5.8723, 7.5363], [7.3756, 2.2373, 7.7874], [9.2195, -2.4157, 7.5363], [9.2195, 10.5253, 7.7874], [11.0634, 5.8723, 7.5363], [11.0634, 2.2373, 7.7874], [12.9073, -2.4157, 7.5363], [12.9073, -6.0507, 7.7874], [14.7512, 5.8723, 7.5363], [14.7512, 2.2373, 7.7874], [0.0, 5.8723, 7.5363], [0.0, 2.2373, 7.7874], [1.8439, 14.1603, 7.5363], [1.8439, 10.5253, 7.7874], [1.8351, 2.1281, 9.7891], [3.6688, 6.9734, 10.1633], [1.8418, 6.179, 11.7795], [1.8036, 2.7104, 12.1389], [1.8082, 0.5547, 13.1114], [3.3929, 5.1691, 13.4785], [1.7426, 4.6048, 15.1135], [1.8107, 0.7923, 15.4245], [3.7011, 10.4245, 9.8177], [5.5319, -1.3135, 10.1475], [3.6813, 14.477, 11.7722], [3.6626, 11.0754, 12.156], [3.5713, 8.9277, 13.1804], [5.5272, 13.667, 13.4987], [3.6713, 12.9814, 14.9865], [5.5364, 6.0118, 13.926], [5.5316, 2.1451, 9.8085], [7.4017, 6.9743, 10.1614], [5.549, 6.1407, 11.5527], [5.5336, 2.7271, 12.178], [5.5374, 0.5833, 13.1464], [7.6702, 5.1795, 13.4563], [3.5952, 9.1725, 15.562], [5.5354, 0.9244, 15.4562], [7.3616, 10.4308, 9.8212], [9.2199, -1.3236, 10.1422], [7.3818, -2.1066, 11.7855], [7.374, 11.0266, 12.1957], [7.4544, 8.9904, 13.4198], [9.2277, -2.9435, 13.5026], [7.3778, -3.6662, 14.9753], [5.4482, 8.2451, 14.4236], [9.2295, 2.1256, 9.7878], [11.0668, 6.9771, 10.1314], [9.2324, 6.1821, 11.7622], [9.2618, 2.708, 12.1378], [9.2462, 0.5508, 13.112], [11.0969, 5.2911, 13.4923], [9.3091, 4.5957, 15.0877], [9.2461, 0.7827, 15.4233], [11.0513, 10.4259, 9.8042], [12.9109, -1.3227, 10.1367], [11.068, -2.1183, 11.7669], [11.0833, 11.0544, 12.1447], [11.0745, 8.8994, 13.1202], [12.9222, -2.9709, 13.4805], [11.0817, -3.6603, 14.9638], [11.0179, 9.0981, 15.4403], [12.9132, 2.142, 9.8003], [14.7446, 6.9669, 10.1351], [12.9077, 6.1713, 11.7624], [12.9179, 2.7463, 12.1503], [12.9223, 0.5883, 13.1195], [14.7481, 5.3227, 13.4831], [12.9357, 4.6297, 14.9958], [12.9252, 0.791, 15.4337], [14.7462, -6.1421, 9.802], [-0.0095, 6.9705, 10.1338], [14.7549, -2.1153, 11.7662], [14.7444, -5.5379, 12.1536], [14.7364, 8.8787, 13.1202], [-0.0202, 5.2979, 13.5069], [14.7322, -3.6654, 14.9969], [14.7303, 9.082, 15.4343], [0.0023, 10.4345, 9.8033], [1.8404, 15.2609, 10.1396], [-0.0101, 14.4653, 11.7657], [-0.012, 11.0504, 12.1494], [-0.0067, 8.8958, 13.1251], [1.8213, 13.6318, 13.5054], [-0.0156, 12.9201, 14.9884], [-0.0091, 9.1037, 15.4417], [3.6683, 4.2108, 10.8103], [3.6869, 0.6187, 11.1355], [3.5887, 2.4804, 14.1425], [5.5321, 12.5371, 10.8319], [5.544, 8.9106, 11.2181], [5.4677, 10.9869, 14.1403], [3.6858, -0.9579, 14.3697], [7.4003, 4.2019, 10.8006], [7.377, 0.6169, 11.1344], [7.4759, 2.4884, 14.1433], [1.7729, 7.2802, 14.3974], [9.2162, -4.0478, 10.8291], [9.1963, 8.9033, 11.1565], [9.2914, 10.9193, 14.1462], [7.374, -0.9777, 14.3798], [11.0726, 4.2353, 10.8064], [11.0782, 0.6044, 11.1249], [11.092, 2.5256, 14.1678], [9.346, 7.2393, 14.3437], [12.9149, -4.0471, 10.8038], [12.9015, 8.9038, 11.126], [12.9088, -5.7356, 14.1677], [11.0848, -1.0008, 14.3576], [14.7467, 4.2422, 10.8047], [14.7579, 0.6133, 11.128], [14.7501, 2.5584, 14.1654], [12.8994, 7.289, 14.3478], [-0.0057, 4.2391, 10.8121], [-0.0162, 0.611, 11.1219], [-0.0279, 2.5318, 14.1753], [14.753, -1.0055, 14.3539], [1.8356, 12.5411, 10.8126], [1.8427, 8.8985, 11.1359], [1.8168, 10.9029, 14.1636], [-0.0231, 15.5746, 14.3602]]}}}, {"form": 2, "energy, eV": {"r²SCAN": 0.58, "PBEsol": 0.45, "RPBE": 0.45}, "in r²SCAN": {"parts": [{"part": "Zr vacancy", "site's depth under the top": 1.3}], "other atoms far off any site, with that distance": [["Si", 1.84], ["Si", 1.84]]}}, {"form": 3, "energy, eV": {"r²SCAN": 0.65, "PBEsol": 0.36, "RPBE": 0.49}, "in r²SCAN": {"parts": [{"part": "Si vacancy", "site's depth under the top": 0.5}, {"part": "Si on Zr's site", "site's depth under the top": 1.3}], "the parts' distances from each other, from an antisite's lattice site": [2.9], "other atoms far off any site, with that distance": [["Si", 1.43], ["Si", 1.05]]}}, {"form": 4, "energy, eV": {"r²SCAN": 0.67, "PBEsol": 0.41, "RPBE": 0.53}, "in r²SCAN": {"parts": [{"part": "Zr vacancy", "site's depth under the top": 1.1}], "other atoms far off any site, with that distance": [["Si", 1.51]]}}, {"form": 5, "energy, eV": {"r²SCAN": 0.78, "PBEsol": 0.5, "RPBE": 0.65}, "in r²SCAN": {"parts": [{"part": "Si vacancy", "site's depth under the top": 0.5}, {"part": "Si on Zr's site", "site's depth under the top": 1.3}], "the parts' distances from each other, from an antisite's lattice site": [2.9], "other atoms far off any site, with that distance": [["Si", 1.46], ["Si", 1.16]]}}, {"form": 6, "energy, eV": {"r²SCAN": 0.84, "PBEsol": 0.58, "RPBE": 0.71}, "in r²SCAN": {"parts": [{"part": "Si vacancy", "site's depth under the top": 0.5}, {"part": "Si on Zr's site", "site's depth under the top": 1.3}], "the parts' distances from each other, from an antisite's lattice site": [2.9], "other atoms far off any site, with that distance": [["Si", 1.27], ["Si", 1.27]]}}, {"form": 7, "energy, eV": {"r²SCAN": 0.94, "PBEsol": 0.71, "RPBE": 0.74}, "in r²SCAN": {"parts": [{"part": "Zr vacancy", "site's depth under the top": 1.1}], "other atoms far off any site, with that distance": [["Si", 1.99]]}}, {"form": 8, "energy, eV": {"r²SCAN": 1.02, "PBEsol": 0.78, "RPBE": 0.83}, "in r²SCAN": {"parts": [{"part": "Zr vacancy", "site's depth under the top": 1.3}], "other atoms far off any site, with that distance": [["Si", 1.82]]}}, {"form": 9, "energy, eV": {"r²SCAN": 1.1, "PBEsol": 0.94, "RPBE": 0.93}, "in r²SCAN": {"parts": [{"part": "Zr vacancy", "site's depth under the top": 1.3}], "other atoms far off any site, with that distance": [["Si", 2.01]]}}, {"form": 10, "energy, eV": {"r²SCAN": 1.39, "PBEsol": 1.04, "RPBE": 1.16}, "in r²SCAN": {"parts": [{"part": "Zr vacancy", "site's depth under the top": 1.3}]}}, {"form": 11, "energy, eV": {"r²SCAN": 1.86, "PBEsol": 1.48, "RPBE": 1.6}, "in r²SCAN": {"parts": [{"part": "Si vacancy", "site's depth under the top": 0.5}, {"part": "Si on Zr's site", "site's depth under the top": 1.3}, {"part": "Si on Zr's site", "site's depth under the top": 1.3}, {"part": "Zr on Si's site", "site's depth under the top": 0.5}], "the parts' distances from each other, from an antisite's lattice site": [5.97, 2.9, 3.69, 3.69, 2.9, 2.9], "other atoms far off any site, with that distance": [["Si", 1.47], ["Si", 1.39], ["Zr", 1.2], ["Si", 1.09], ["Si", 0.67]]}}, {"form": 12, "energy, eV": {"r²SCAN": 1.87, "PBEsol": 1.55, "RPBE": 1.63}, "in r²SCAN": {"parts": [{"part": "Si vacancy", "site's depth under the top": 0.5}, {"part": "Si on Zr's site", "site's depth under the top": 1.3}, {"part": "Si on Zr's site", "site's depth under the top": 1.3}, {"part": "Zr on Si's site", "site's depth under the top": 0.5}], "the parts' distances from each other, from an antisite's lattice site": [5.97, 2.9, 3.69, 3.69, 2.9, 2.9], "other atoms far off any site, with that distance": [["Si", 1.48], ["Zr", 1.21], ["Si", 1.18], ["Si", 0.68], ["Si", 0.66]]}}, {"form": 13, "energy, eV": {"r²SCAN": 2.05, "PBEsol": 1.77, "RPBE": 1.81}, "in r²SCAN": {"parts": [{"part": "Si vacancy", "site's depth under the top": 0.0}, {"part": "Si on Zr's site", "site's depth under the top": 1.3}, {"part": "Si on Zr's site", "site's depth under the top": 1.3}, {"part": "Zr on Si's site", "site's depth under the top": 0.5}], "the parts' distances from each other, from an antisite's lattice site": [2.84, 2.84, 3.86, 3.69, 2.9, 2.9], "other atoms far off any site, with that distance": [["Si", 1.83], ["Zr", 1.24], ["Si", 1.06], ["Si", 0.65]]}}, {"form": 14, "energy, eV": {"r²SCAN": 2.17, "PBEsol": 2.33, "RPBE": 2.08}, "in r²SCAN": {"parts": [{"part": "Zr vacancy", "site's depth under the top": 1.3}, {"part": "Zr vacancy", "site's depth under the top": 1.3}, {"part": "Zr on Si's site", "site's depth under the top": 0.5}, {"part": "Si adatom", "height over the top": -0.19, "straight beneath": "no atom", "neighbours": {"Si": "1 at 2.43, 1 at 2.46, 1 at 2.55", "Zr": "1 at 2.76, 1 at 2.88"}}], "the parts' distances from each other, from an antisite's lattice site": [3.69, 2.9, 3.47, 2.9, 1.49, 3.27], "other atoms far off any site, with that distance": [["Si", 1.86], ["Si", 1.86], ["Si", 1.81], ["Si", 1.44], ["Zr", 1.22]]}}, {"form": 15, "energy, eV": {"r²SCAN": 2.22, "PBEsol": 2.01, "RPBE": 1.98}, "in r²SCAN": {"parts": [{"part": "Si vacancy", "site's depth under the top": 0.0}, {"part": "Si on Zr's site", "site's depth under the top": 1.3}, {"part": "Si on Zr's site", "site's depth under the top": 1.3}, {"part": "Zr on Si's site", "site's depth under the top": 0.5}], "the parts' distances from each other, from an antisite's lattice site": [2.84, 2.84, 3.86, 3.69, 2.9, 2.9], "other atoms far off any site, with that distance": [["Si", 1.84], ["Si", 1.79], ["Zr", 1.23], ["Si", 1.06], ["Si", 0.67]]}}, {"form": 16, "energy, eV": {"r²SCAN": 2.5, "PBEsol": 2.47, "RPBE": 2.33}, "in r²SCAN": {"parts": [{"part": "Zr vacancy", "site's depth under the top": 1.3}, {"part": "Zr vacancy", "site's depth under the top": 1.3}, {"part": "Zr on Si's site", "site's depth under the top": 0.5}, {"part": "Si adatom", "height over the top": -0.16, "straight beneath": "no atom", "neighbours": {"Si": "1 at 2.43, 1 at 2.44, 1 at 2.53", "Zr": "1 at 2.78, 1 at 2.89"}}], "the parts' distances from each other, from an antisite's lattice site": [3.69, 2.9, 1.54, 2.9, 3.46, 3.28], "other atoms far off any site, with that distance": [["Si", 1.85], ["Si", 1.46], ["Zr", 1.22]]}}, {"form": 17, "energy, eV": {"r²SCAN": 2.56, "PBEsol": 2.32, "RPBE": 2.28}, "in r²SCAN": {"parts": [{"part": "Zr vacancy", "site's depth under the top": 1.3}, {"part": "Si on Zr's site", "site's depth under the top": 1.3}, {"part": "Zr on Si's site", "site's depth under the top": 0.5}], "the parts' distances from each other, from an antisite's lattice site": [3.69, 2.9, 2.9], "other atoms far off any site, with that distance": [["Si", 1.4], ["Si", 1.38], ["Zr", 1.21], ["Si", 1.11]]}}, {"form": 18, "energy, eV": {"r²SCAN": 2.6, "PBEsol": 2.38, "RPBE": 2.32}, "in r²SCAN": {"parts": [{"part": "Zr vacancy", "site's depth under the top": 1.3}, {"part": "Si on Zr's site", "site's depth under the top": 1.3}, {"part": "Zr on Si's site", "site's depth under the top": 0.5}], "the parts' distances from each other, from an antisite's lattice site": [3.69, 2.9, 2.9], "other atoms far off any site, with that distance": [["Si", 1.42], ["Zr", 1.2], ["Si", 1.18], ["Si", 0.68]]}}, {"form": 19, "energy, eV": {"r²SCAN": 2.62, "PBEsol": 2.66, "RPBE": 2.46}, "in r²SCAN": {"parts": [{"part": "Zr vacancy", "site's depth under the top": 1.3}, {"part": "Zr vacancy", "site's depth under the top": 1.3}, {"part": "Zr on Si's site", "site's depth under the top": 0.5}, {"part": "Si adatom", "height over the top": -0.15, "straight beneath": "no atom", "neighbours": {"Si": "1 at 2.44, 1 at 2.46, 1 at 2.51", "Zr": "1 at 2.76, 1 at 2.89"}}], "dumbbell": "Si and Si share Si's site, 2.51 Å apart.", "the parts' distances from each other, from an antisite's lattice site": [3.69, 2.9, 3.45, 2.9, 1.55, 3.28], "other atoms far off any site, with that distance": [["Si", 1.86], ["Si", 1.85], ["Si", 1.46], ["Zr", 1.22]]}}, {"form": 20, "energy, eV": {"r²SCAN": 2.63, "PBEsol": 2.46, "RPBE": 2.41}, "in r²SCAN": {"parts": [{"part": "Zr vacancy", "site's depth under the top": 1.3}, {"part": "Si on Zr's site", "site's depth under the top": 1.3}, {"part": "Zr on Si's site", "site's depth under the top": 0.5}], "the parts' distances from each other, from an antisite's lattice site": [3.69, 2.9, 2.9], "other atoms far off any site, with that distance": [["Si", 1.83], ["Si", 1.45], ["Zr", 1.22], ["Si", 0.68]]}}, {"form": 21, "energy, eV": {"r²SCAN": 2.76, "PBEsol": 2.56, "RPBE": 2.5}, "in r²SCAN": {"parts": [{"part": "Zr vacancy", "site's depth under the top": 1.3}, {"part": "Si on Zr's site", "site's depth under the top": 1.3}, {"part": "Zr on Si's site", "site's depth under the top": 0.5}], "the parts' distances from each other, from an antisite's lattice site": [3.69, 2.9, 2.9], "other atoms far off any site, with that distance": [["Zr", 1.25], ["Si", 1.17], ["Si", 1.08]]}}, {"form": 22, "energy, eV": {"r²SCAN": 2.95, "PBEsol": 2.87, "RPBE": 2.73}, "in r²SCAN": {"parts": [{"part": "Zr vacancy", "site's depth under the top": 1.3}, {"part": "Zr vacancy", "site's depth under the top": 1.3}, {"part": "Zr on Si's site", "site's depth under the top": 0.5}, {"part": "Si adatom", "height over the top": 0.18, "straight beneath": "Si, 2.4 down", "neighbours": {"Si": "1 at 2.30, 1 at 2.40", "Zr": "1 at 2.79, 1 at 2.84, 1 at 2.97"}}], "the parts' distances from each other, from an antisite's lattice site": [3.69, 2.9, 3.19, 2.9, 4.78, 1.99], "other atoms far off any site, with that distance": [["Zr", 1.18], ["Si", 1.13]]}}], "hops, with energies likewise": [{"hop": 1, "from form": 5, "to form": 6, "moves": ["Si goes 1.03 Å"], "saddle, eV": {"r²SCAN": 0.89, "PBEsol": 0.56, "RPBE": 0.74}}, {"hop": 2, "from form": 9, "to form": 3, "moves": ["Si goes 2.44 Å, from off the sites to Si's site", "Si goes 1.54 Å, from Si's site to off the sites", "Si goes 1.37 Å, from Si's site to off the sites"], "saddle, eV": {"r²SCAN": 1.31, "PBEsol": 1.05, "RPBE": 1.14}}, {"hop": 3, "from form": 10, "to form": 8, "moves": ["Si goes 1.77 Å, from Si's site to off the sites"], "saddle, eV": {"r²SCAN": 1.45, "PBEsol": 1.1, "RPBE": 1.2}, "note": "To within 0.15 Å, its saddle is also that of hop 4, and they share its rate in the diffusion."}, {"hop": 4, "from form": 10, "to form": 2, "moves": ["Si goes 1.79 Å, from Si's site to off the sites", "Si goes 1.79 Å, from Si's site to off the sites"], "saddle, eV": {"r²SCAN": 1.45, "PBEsol": 1.1, "RPBE": 1.2}, "note": "To within 0.15 Å, its saddle is also that of hop 3, and they share its rate in the diffusion."}, {"hop": 5, "from form": 9, "to form": 5, "moves": ["Si goes 2.48 Å", "Si goes 1.84 Å, from Si's site to off the sites"], "saddle, eV": {"r²SCAN": 1.43, "PBEsol": 1.16, "RPBE": 1.26}}, {"hop": 6, "from form": 4, "to form": 7, "moves": ["Si goes 2.84 Å"], "saddle, eV": {"r²SCAN": 1.55, "PBEsol": 1.17, "RPBE": 1.3}}, {"hop": 7, "from form": 10, "to form": 5, "moves": ["Si goes 2.17 Å, from Si's site to off the sites", "Si goes 1.53 Å, from Si's site to off the sites"], "saddle, eV": {"r²SCAN": 1.79, "PBEsol": 1.32, "RPBE": 1.52}, "note": "To within 0.15 Å, its saddle is also that of this hop in another orientation, and they share its rate in the diffusion."}, {"hop": 8, "from form": 12, "to form": 11, "moves": ["Si goes 0.47 Å, from Si's site to off the sites"], "saddle, eV": {"r²SCAN": 1.87, "PBEsol": 1.52, "RPBE": 1.62}}, {"hop": 9, "from form": 15, "to form": 14, "moves": ["Si goes 1.89 Å", "Si goes 1.4 Å, from Zr's site to off the sites", "Si goes 1.45 Å, from Si's site to off the sites"], "saddle, eV": {"r²SCAN": 2.37, "PBEsol": 2.32, "RPBE": 2.19}}, {"hop": 10, "from form": 13, "to form": 15, "moves": ["Si goes 1.79 Å, from Si's site to off the sites"], "saddle, eV": {"r²SCAN": 2.4, "PBEsol": 2.13, "RPBE": 2.13}}, {"hop": 11, "from form": 18, "to form": 17, "moves": ["Si goes 0.45 Å, from Si's site to off the sites"], "saddle, eV": {"r²SCAN": 2.6, "PBEsol": 2.38, "RPBE": 2.32}, "note": "Its highest point is an end."}, {"hop": 12, "from form": 20, "to form": 16, "moves": ["Si goes 1.3 Å, from Zr's site to off the sites"], "saddle, eV": {"r²SCAN": 2.65, "PBEsol": 2.52, "RPBE": 2.43}}, {"hop": 13, "from form": 3, "to form": 12, "moves": ["Si goes 3.1 Å, from Si's site to Zr's site", "Zr goes 2.26 Å, from Zr's site to off the sites"], "saddle, eV": {"r²SCAN": 2.64, "PBEsol": 2.35, "RPBE": 2.36}}, {"hop": 14, "from form": 11, "to form": 17, "moves": ["Si goes 3.23 Å, from Zr's site to Si's site"], "saddle, eV": {"r²SCAN": 2.69, "PBEsol": 2.36, "RPBE": 2.4}}, {"hop": 15, "from form": 19, "to form": 14, "moves": ["Si goes 1.53 Å, from Si's site to off the sites"], "saddle, eV": {"r²SCAN": 2.62, "PBEsol": 2.66, "RPBE": 2.45}}, {"hop": 16, "from form": 21, "to form": 13, "moves": ["Si goes 1.7 Å, from off the sites to Zr's site", "Si goes 1.66 Å, from Si's site to off the sites"], "saddle, eV": {"r²SCAN": 2.77, "PBEsol": 2.52, "RPBE": 2.49}}, {"hop": 17, "from form": 20, "to form": 21, "moves": ["Si goes 1.49 Å, from off the sites to Si's site", "Si goes 1.02 Å, from Zr's site to off the sites"], "saddle, eV": {"PBEsol": 2.6, "RPBE": 2.55}}, {"hop": 18, "from form": 19, "to form": 16, "moves": ["Si goes 1.82 Å, from off the sites to Si's site"], "saddle, eV": {"r²SCAN": 2.84, "PBEsol": 2.82, "RPBE": 2.65}, "r²SCAN Vineyard prefactor from form 1, THz": 3100.0}, {"hop": 19, "from form": 18, "to form": 21, "moves": ["Si goes 2.17 Å"], "saddle, eV": {"r²SCAN": 3.01, "PBEsol": 2.75, "RPBE": 2.69}, "r²SCAN Vineyard prefactor from form 1, THz": 32000.0}, {"hop": 20, "from form": 22, "to form": 9, "moves": ["Zr goes 2.19 Å, from off the sites to Zr's site", "Si goes 1.07 Å, from off the sites to Si's site"], "saddle, eV": {"r²SCAN": 3.07, "PBEsol": 2.95, "RPBE": 2.83}, "r²SCAN Vineyard prefactor from form 1, THz": 39000.0}, {"hop": 21, "from form": 8, "to form": 22, "moves": ["Zr goes 2.2 Å, from Zr's site to off the sites", "Si goes 1.05 Å, from Si's site to off the sites"], "saddle, eV": {"r²SCAN": 3.17, "PBEsol": 2.95, "RPBE": 2.91}, "r²SCAN Vineyard prefactor from form 1, THz": 190000.0}, {"hop": 22, "from form": 2, "to form": 7, "moves": ["Zr goes 5.1 Å, from Zr's site to Zr's site", "Si goes 1.92 Å, from off the sites to Si's site", "Si swings aside and back", "Si swings aside and back", "Si swings aside and back"], "saddle, eV": {"r²SCAN": 3.66, "PBEsol": 3.46, "RPBE": 3.32}}, {"hop": 23, "from form": 10, "to form": 4, "moves": ["Zr goes 3.54 Å, from Zr's site to Zr's site", "Si swings aside and back", "Si goes 1.49 Å, from Si's site to off the sites"], "saddle, eV": {"r²SCAN": 4.5, "PBEsol": 4.32, "RPBE": 4.1}, "r²SCAN Vineyard prefactor from form 1, THz": 26000.0}], "directions": {"along [100]": {"the hops in one period of r²SCAN's route, each in some orientation and sense": [19, 16, 10, 9, 15, 18, 12, 17, 19, 11, 14, 8, 13, 2, 5, 1, 1, 5, 2, 13, 8, 14, 11], "limiting hop": {"r²SCAN": 19, "PBEsol": 18, "RPBE": 19}, "migration barrier, eV": {"r²SCAN": 3.01, "PBEsol": 2.82, "RPBE": 2.69, "spread": "0.32 eV, or 11% of their mean size"}, "form 1 isn't on this route, whose barrier from its own lowest form is, in eV": {"r²SCAN": 2.36, "PBEsol": 2.46, "RPBE": 2.21}, "each method's limiting saddle over the plain Zr vacancy on (021), eV": {"r²SCAN": 2.43, "PBEsol": 2.37, "RPBE": 2.24}, "activation energy, with its formation, eV": {"r²SCAN": 3.56, "PBEsol": 3.76, "RPBE": 3.32, "spread": "0.44 eV, or 12% of their mean size"}, "rates": {"r²SCAN unstable mode, i THz": 2.7, "r²SCAN Vineyard prefactor from form 1, in the fixed cell, THz": 32000.0, "doubt": "This prefactor is over a hundred times our hops' median. Higher saddles tend to have larger ones, as they soften more of the vibrations. We haven't tested whether the harmonic approximation holds there, so these rates may be far off.", "prefactor in a method with another limiting hop or lowest form, from r²SCAN's vibrations of those, as used, THz": {"PBEsol": 3100.0}, "log10 of the passages over one such saddle each way, per second, over the number of defects in the lowest form": {"100 °C": {"r²SCAN": -24.2, "PBEsol": -22.6, "RPBE": -19.8, "spread": 4.4}, "300 °C": {"r²SCAN": -10.0, "PBEsol": -9.3, "RPBE": -7.2, "spread": 2.8}, "400 °C": {"r²SCAN": -6.1, "PBEsol": -5.6, "RPBE": -3.6, "spread": 2.5}}}, "log10 of the defect's own diffusion coefficient at 300 °C, in cm²/s": {"r²SCAN": -25.3, "PBEsol": -24.0, "RPBE": -22.8}, "log10 of δD, in cm³/s": {"100 °C": {"r²SCAN": -57.0, "PBEsol": -60.1, "RPBE": -54.0, "spread": 6.1}, "300 °C": {"r²SCAN": -40.1, "PBEsol": -42.2, "RPBE": -38.4, "spread": 3.8}, "400 °C": {"r²SCAN": -35.4, "PBEsol": -37.2, "RPBE": -34.0, "spread": 3.2}}, "doubts": ["Some of these results are doubtful; see the notes after them."], "limiting saddle, in r²SCAN": {"moving atoms": [{"element": "Si", "off the straight line": 0.41, "neighbours": {"Si": "1 at 2.31, 1 at 3.28", "Zr": "1 at 2.77, 1 at 2.97, 1 at 3.07"}, "Bader charge": -0.48}], "structure": {"elements, in order": "Si36Zr18Si72Zr35", "positions": [[1.8439, 3.7713, 6.5], [1.8439, 0.3195, 6.8414], [1.8439, 7.7901, 8.4824], [1.8439, 4.3383, 8.8238], [3.6878, 12.0593, 6.5], [3.6878, 8.6075, 6.8414], [3.6878, -0.4979, 8.4824], [3.6878, 12.6263, 8.8238], [5.5317, 3.7713, 6.5], [5.5317, 0.3195, 6.8414], [5.5317, 7.7901, 8.4824], [5.5317, 4.3383, 8.8238], [7.3756, 12.0593, 6.5], [7.3756, 8.6075, 6.8414], [7.3756, -0.4979, 8.4824], [7.3756, 12.6263, 8.8238], [9.2195, 3.7713, 6.5], [9.2195, 0.3195, 6.8414], [9.2195, 7.7901, 8.4824], [9.2195, 4.3383, 8.8238], [11.0634, -4.5167, 6.5], [11.0634, 8.6075, 6.8414], [11.0634, -0.4979, 8.4824], [11.0634, -3.9497, 8.8238], [12.9073, 3.7713, 6.5], [12.9073, 0.3195, 6.8414], [12.9073, 7.7901, 8.4824], [12.9073, 4.3383, 8.8238], [14.7512, -4.5167, 6.5], [14.7512, 8.6075, 6.8414], [14.7512, -0.4979, 8.4824], [14.7512, -3.9497, 8.8238], [0.0, 12.0593, 6.5], [0.0, 8.6075, 6.8414], [0.0, 16.0781, 8.4824], [0.0, 12.6263, 8.8238], [3.6878, 5.8723, 7.5363], [3.6878, 2.2373, 7.7874], [5.5317, -2.4157, 7.5363], [5.5317, 10.5253, 7.7874], [7.3756, 5.8723, 7.5363], [7.3756, 2.2373, 7.7874], [9.2195, -2.4157, 7.5363], [9.2195, 10.5253, 7.7874], [11.0634, 5.8723, 7.5363], [11.0634, 2.2373, 7.7874], [12.9073, -2.4157, 7.5363], [12.9073, -6.0507, 7.7874], [14.7512, 5.8723, 7.5363], [14.7512, 2.2373, 7.7874], [0.0, 5.8723, 7.5363], [0.0, 2.2373, 7.7874], [1.8439, 14.1603, 7.5363], [1.8439, 10.5253, 7.7874], [1.8482, 2.1478, 9.81], [3.6772, 6.9766, 10.1368], [1.8467, 6.1687, 11.7723], [1.8519, 2.7689, 12.1639], [1.8658, 0.6143, 13.1275], [3.6843, 5.3306, 13.4925], [1.8455, 4.6357, 14.9807], [1.8721, 0.8265, 15.4431], [3.6859, 10.4291, 9.8067], [5.5466, -1.3126, 10.1366], [3.697, 14.4698, 11.7606], [3.696, 11.0434, 12.1545], [3.6932, 8.8883, 13.1305], [5.5577, 13.6217, 13.4879], [3.6824, 12.9232, 14.9962], [3.6791, 9.0964, 15.4432], [5.5384, 2.1431, 9.8083], [7.3706, 6.9701, 10.1358], [5.5327, 6.1763, 11.7678], [5.5481, 2.7516, 12.159], [5.544, 0.5971, 13.1326], [7.3221, 5.3417, 13.4459], [5.5271, 4.6328, 14.9875], [5.5579, 0.786, 15.4457], [7.3737, 10.4324, 9.8091], [9.2157, -1.3229, 10.1406], [7.3807, -2.1204, 11.7743], [7.3753, 11.0478, 12.1673], [7.3704, 8.884, 13.1334], [9.2266, -2.9575, 13.5016], [7.385, -3.6598, 14.9837], [7.3765, 9.0823, 15.4465], [9.2114, 2.1764, 9.844], [11.0629, 6.9768, 10.1454], [9.2464, 6.1731, 11.7911], [9.3132, 2.787, 12.2347], [9.2717, 0.6597, 13.1589], [11.0111, 5.3645, 13.5132], [9.3309, 0.8299, 15.4566], [11.0579, 10.4312, 9.8066], [12.9006, -1.3346, 10.1436], [11.0591, -2.1247, 11.7736], [11.0568, 11.0335, 12.1627], [11.0539, 8.8611, 13.12], [12.8927, -2.9699, 13.4807], [11.0723, -3.6789, 14.9714], [11.0805, 9.0658, 15.436], [12.9069, 2.057, 9.6835], [14.7616, 6.9818, 10.1453], [12.9184, 6.2017, 11.7739], [12.9032, 2.5538, 11.9288], [12.9048, 0.6771, 13.2376], [14.8452, 5.4483, 13.5031], [14.7555, -6.1389, 9.8114], [0.0017, 6.963, 10.1406], [14.7371, -2.1361, 11.77], [14.752, -5.5246, 12.1671], [14.7567, 8.8797, 13.1165], [-0.0044, 5.3338, 13.5044], [14.7334, -3.6833, 14.9677], [14.743, 9.0832, 15.4336], [-0.0038, 10.4363, 9.8144], [1.8565, 15.2573, 10.1377], [-0.0122, 14.4681, 11.7895], [-0.1098, 10.9855, 12.224], [-0.0504, 8.8017, 13.1416], [1.9102, 13.6366, 13.4317], [0.3173, 13.0843, 15.2043], [-0.0666, 9.034, 15.5047], [-3.6093, 9.3883, 15.5079], [-0.925, 11.1133, 14.7531], [-7.5283, 12.8927, 14.9639], [3.6958, 4.2436, 10.8161], [3.6967, 0.6183, 11.1301], [3.7033, 2.5629, 14.1726], [1.8504, 7.3024, 14.3466], [5.5322, 12.5294, 10.8136], [5.5302, 8.9027, 11.1347], [5.5333, 10.8479, 14.1785], [3.6957, -0.9942, 14.368], [7.3874, 4.2375, 10.8164], [7.384, 0.6117, 11.1441], [7.3859, 2.5464, 14.1804], [5.5245, 7.2954, 14.3769], [9.2189, -4.0509, 10.8139], [9.2108, 8.9008, 11.1322], [9.221, 10.828, 14.1769], [7.3902, -0.996, 14.3623], [11.0891, 4.2465, 10.827], [11.0501, 0.5969, 11.1142], [9.2131, 7.2722, 14.3956], [12.9024, -4.0583, 10.8079], [12.9063, 8.9146, 11.1303], [12.9004, -5.7417, 14.1706], [11.0588, -1.0021, 14.3671], [14.7377, 4.2462, 10.8362], [14.7468, 0.5831, 11.111], [12.9122, 7.3103, 14.3194], [0.0013, 4.2424, 10.8159], [0.0118, 0.6207, 11.1315], [0.0025, 2.5571, 14.173], [14.696, -1.0345, 14.3545], [1.8196, 12.5119, 10.8417], [1.8311, 8.9064, 11.1566], [1.8603, 10.8585, 14.1597], [0.0348, 15.627, 14.3696], [-3.542, 11.8493, 14.2487]]}}, "notes_on_the_results": {"doubts": ["Hop 18's Vineyard prefactor from form 1 is 3100 THz, about a hundredfold or more from our hops' median. We haven't tested whether the harmonic approximation holds there, so the rates or diffusion that rest on it, in PBEsol, may be far off."]}}, "across [100]": {"the hops in one period of r²SCAN's route, each in some orientation and sense": [23, 6, 22, 4], "limiting hop": {"r²SCAN": 23, "PBEsol": 23, "RPBE": 23}, "migration barrier, eV": {"r²SCAN": 4.5, "PBEsol": 4.32, "RPBE": 4.1, "spread": "0.40 eV, or 9% of their mean size"}, "form 1 isn't on this route, whose barrier from its own lowest form is, in eV": {"r²SCAN": 3.91, "PBEsol": 3.91, "RPBE": 3.65}, "each method's limiting saddle over the plain Zr vacancy on (021), eV": {"r²SCAN": 3.91, "PBEsol": 3.87, "RPBE": 3.65}, "activation energy, with its formation, eV": {"r²SCAN": 5.05, "PBEsol": 5.27, "RPBE": 4.74, "spread": "0.53 eV, or 11% of their mean size"}, "rates": {"r²SCAN unstable mode, i THz": 2.4, "r²SCAN Vineyard prefactor from form 1, in the fixed cell, THz": 26000.0, "doubt": "This prefactor is over a hundred times our hops' median. Higher saddles tend to have larger ones, as they soften more of the vibrations. We haven't tested whether the harmonic approximation holds there, so these rates may be far off.", "log10 of the passages over one such saddle each way, per second, over the number of defects in the lowest form": {"100 °C": {"r²SCAN": -44.3, "PBEsol": -42.0, "RPBE": -39.0, "spread": 5.3}, "300 °C": {"r²SCAN": -23.1, "PBEsol": -21.6, "RPBE": -19.6, "spread": 3.5}, "400 °C": {"r²SCAN": -17.2, "PBEsol": -15.9, "RPBE": -14.3, "spread": 2.9}}}, "log10 of the defect's own diffusion coefficient at 300 °C, in cm²/s": {"r²SCAN": -37.6, "PBEsol": -36.0, "RPBE": -34.1}, "log10 of δD, in cm³/s": {"100 °C": {"r²SCAN": -76.2, "PBEsol": -79.1, "RPBE": -72.0, "spread": 7.1}, "300 °C": {"r²SCAN": -52.4, "PBEsol": -54.3, "RPBE": -49.6, "spread": 4.7}, "400 °C": {"r²SCAN": -45.8, "PBEsol": -47.4, "RPBE": -43.5, "spread": 3.9}}, "limiting saddle, in r²SCAN": {"moving atoms": [{"element": "Zr", "off the straight line": 1.14, "neighbours": {"Si": "1 at 2.49, 1 at 2.65, 1 at 2.69, 1 at 3.04"}, "Bader charge": 1.45}, {"element": "Si", "off the straight line": 1.36, "neighbours": {"Si": "1 at 2.37", "Zr": "1 at 2.65, 1 at 2.72, 1 at 2.77"}, "Bader charge": -0.83}, {"element": "Si", "off the straight line": 0.06, "neighbours": {"Si": "2 at 2.32, 1 at 2.45, 1 at 2.47", "Zr": "1 at 2.88, 1 at 2.93"}, "Bader charge": -0.44}], "structure": {"elements, in order": "Si36Zr18Si72Zr35", "positions": [[1.8439, 3.7713, 6.5], [1.8439, 0.3195, 6.8414], [1.8439, 7.7901, 8.4824], [1.8439, 4.3383, 8.8238], [3.6878, 12.0593, 6.5], [3.6878, 8.6075, 6.8414], [3.6878, -0.4979, 8.4824], [3.6878, 12.6263, 8.8238], [5.5317, 3.7713, 6.5], [5.5317, 0.3195, 6.8414], [5.5317, 7.7901, 8.4824], [5.5317, 4.3383, 8.8238], [7.3756, 12.0593, 6.5], [7.3756, 8.6075, 6.8414], [7.3756, -0.4979, 8.4824], [7.3756, 12.6263, 8.8238], [9.2195, 3.7713, 6.5], [9.2195, 0.3195, 6.8414], [9.2195, 7.7901, 8.4824], [9.2195, 4.3383, 8.8238], [11.0634, -4.5167, 6.5], [11.0634, 8.6075, 6.8414], [11.0634, -0.4979, 8.4824], [11.0634, -3.9497, 8.8238], [12.9073, 3.7713, 6.5], [12.9073, 0.3195, 6.8414], [12.9073, 7.7901, 8.4824], [12.9073, 4.3383, 8.8238], [14.7512, -4.5167, 6.5], [14.7512, 8.6075, 6.8414], [14.7512, -0.4979, 8.4824], [14.7512, -3.9497, 8.8238], [0.0, 12.0593, 6.5], [0.0, 8.6075, 6.8414], [0.0, 16.0781, 8.4824], [0.0, 12.6263, 8.8238], [3.6878, 5.8723, 7.5363], [3.6878, 2.2373, 7.7874], [5.5317, -2.4157, 7.5363], [5.5317, 10.5253, 7.7874], [7.3756, 5.8723, 7.5363], [7.3756, 2.2373, 7.7874], [9.2195, -2.4157, 7.5363], [9.2195, 10.5253, 7.7874], [11.0634, 5.8723, 7.5363], [11.0634, 2.2373, 7.7874], [12.9073, -2.4157, 7.5363], [12.9073, -6.0507, 7.7874], [14.7512, 5.8723, 7.5363], [14.7512, 2.2373, 7.7874], [0.0, 5.8723, 7.5363], [0.0, 2.2373, 7.7874], [1.8439, 14.1603, 7.5363], [1.8439, 10.5253, 7.7874], [1.8336, 2.1808, 9.8691], [3.6872, 6.9603, 10.1382], [1.8499, 6.158, 11.7687], [1.9334, 2.7715, 12.291], [1.9909, 0.5972, 13.3165], [3.6706, 5.2487, 13.4511], [1.7213, 4.5605, 14.9056], [1.7662, 0.8534, 15.6057], [3.6836, 10.3845, 9.7432], [5.5675, -1.3113, 10.1327], [3.6882, 14.576, 11.6421], [3.6778, 10.8511, 12.0707], [3.6772, 8.78, 13.1367], [5.8444, 13.5894, 13.5285], [3.6269, 12.9065, 13.4331], [3.6818, 9.1657, 15.442], [5.5459, 2.1849, 9.8478], [7.3755, 6.9583, 10.1366], [5.5247, 6.1592, 11.7656], [5.4035, 2.773, 12.2887], [5.6532, 0.5222, 13.0274], [7.401, 5.3434, 13.4583], [5.6005, 4.568, 14.9029], [6.8261, 0.8173, 16.1796], [7.3757, 10.4239, 9.796], [9.2409, -1.319, 10.1295], [7.3973, -2.1136, 11.7312], [7.3991, 11.0152, 12.1441], [7.3658, 8.8482, 13.1152], [9.2579, -3.0184, 13.4994], [7.4865, -3.7399, 15.0876], [7.3397, 9.0644, 15.4231], [9.2365, 2.1518, 9.7971], [11.0677, 6.9679, 10.137], [9.2137, 6.1664, 11.7634], [9.2271, 2.7533, 12.1474], [9.2211, 0.6135, 13.171], [11.0601, 5.3108, 13.4841], [9.2175, 4.6187, 14.9767], [9.117, 0.8103, 15.5677], [11.0645, 10.4257, 9.8002], [12.8944, -1.3204, 10.1356], [11.0655, -2.1197, 11.7769], [11.0664, 11.0244, 12.15], [11.0679, 8.8667, 13.1235], [12.8984, -2.9694, 13.4961], [11.0856, -3.6652, 15.007], [11.0644, 9.069, 15.439], [12.9033, 2.1417, 9.8091], [14.7471, 6.9826, 10.1353], [12.9028, 6.1708, 11.7733], [12.8949, 2.7443, 12.1679], [12.8879, 0.5789, 13.1326], [14.7303, 5.2964, 13.5127], [12.8745, 4.6066, 14.991], [12.8895, 0.7897, 15.4465], [14.7634, -6.1583, 9.8085], [-0.0125, 6.9586, 10.1349], [14.7456, -2.1207, 11.7696], [14.7487, -5.5379, 12.1529], [14.7375, 8.8895, 13.1428], [-0.0549, 5.334, 13.446], [14.7475, -3.6608, 14.9793], [14.6914, 9.0963, 15.4594], [-0.0088, 10.4187, 9.7937], [1.81, 15.2671, 10.1516], [-0.0194, 14.4797, 11.7714], [-0.0379, 10.998, 12.1421], [-0.0093, 8.8351, 13.1214], [1.4032, 13.5359, 13.5414], [-0.181, 12.8959, 15.1784], [0.0123, 9.0658, 15.4336], [3.6846, 4.2325, 10.7907], [3.6906, 0.6667, 11.1671], [1.8476, 7.2398, 14.3718], [5.5236, 12.5235, 10.8339], [5.5298, 8.8866, 11.1223], [5.5562, 10.8128, 14.1042], [4.3925, 0.4951, 15.1752], [7.3691, 4.2252, 10.814], [7.4132, 0.6236, 11.1057], [7.3738, 2.5955, 14.1325], [5.5016, 7.2438, 14.3628], [9.2297, -4.056, 10.8076], [9.2203, 8.8931, 11.1279], [9.2354, 10.7951, 14.168], [7.465, -1.0691, 14.3273], [11.0652, 4.2403, 10.8103], [11.0585, 0.6166, 11.1417], [11.0436, 2.5579, 14.1888], [9.2201, 7.2863, 14.3659], [12.9056, -4.0509, 10.8159], [12.9103, 8.8981, 11.1317], [12.8964, -5.7316, 14.1613], [11.0431, -1.0068, 14.381], [14.7424, 4.241, 10.8172], [14.736, 0.6078, 11.1352], [14.7243, 2.5205, 14.1863], [12.8987, 7.2713, 14.3586], [0.0014, 4.2309, 10.8125], [0.0277, 0.6135, 11.1885], [-0.0471, 2.5698, 14.1682], [14.731, -1.0017, 14.3766], [1.843, 12.5191, 10.8441], [1.833, 8.8857, 11.1253], [1.7908, 10.7951, 14.1121], [-0.0485, 15.6274, 14.4252]]}}}}, "in a cell of 90 sites, which isn't used": {"effective formation energy, eV": {"PBEsol": 0.9, "RPBE": 0.78}, "migration barrier, eV": {"along [100]": {"PBEsol": 2.77, "RPBE": 2.53}, "across [100]": {"PBEsol": 4.52, "RPBE": 4.11}}}, "for reference, copper's vacancy on (111), calculated alike": {"migration barrier, eV": {"r²SCAN": 0.74, "PBEsol": 0.75, "RPBE": 0.63}, "activation energy, with its formation, eV": {"r²SCAN": 1.61, "PBEsol": 1.68, "RPBE": 1.35}}, "doubts": ["Some of these results are doubtful; see the notes after them."], "notes_on_the_results": {"doubts": ["The potential's search left paths untried or unsettled that might be lower.", "On the potential it also had a lower form that was too wide, deep or tangled to be followed.", "Its lowest form, or one on its route, disturbs atoms half a cell apart, and so feels its own image. A larger cell could change its energies by more than in our tests. ", "That may come from the cell, or from a form or route that one search missed.", "We chose this cut among ideal ones. ", "In r²SCAN the Si adatom on (021) forms for under 0.15 eV, so in equilibrium this face wouldn't stay as it was cut."]}, "run_times": ["r²SCAN relaxation of the crystal, and its stresses in each functional, in the DFT code (6 atoms): 92 s on 16 vCPUs (AMD EPYC).", "r²SCAN relaxation of the clean face in the DFT code (18 atoms): 13 s on 16 vCPUs (AMD EPYC).", "r²SCAN relaxation (90 atoms): 36 s on 16 vCPUs (AMD EPYC).", "r²SCAN single point, with a search for lower electronic states, in the DFT code (90 atoms): 261 s on 16 vCPUs (AMD EPYC).", "PBEsol single point, with a search for lower electronic states, in the DFT code (90 atoms): 71 s on 16 vCPUs (AMD EPYC).", "RPBE single point, with a search for lower electronic states, in the DFT code (90 atoms): 108 s on 16 vCPUs (AMD EPYC).", "r²SCAN vibrations in the DFT code, 8 runs (89 to 162 atoms): 45 to 1,287 s each on one H200.", "search for forms and paths on a learned potential, 2 runs (89 to 161 atoms): 3,982 to 10,133 s each on 16 vCPUs (AMD EPYC, Intel Xeon).", "r²SCAN single points on proposed structures in the DFT code, 9 runs (89 atoms): 30 to 156 s each on 16 vCPUs (AMD EPYC).", "r²SCAN relaxation, 41 runs (89 to 162 atoms): 8 to 22 s each on one H200.", "r²SCAN climbing-image elastic band in the DFT code, 42 runs (89 to 161 atoms): 17 to 110 s each on one H200.", "r²SCAN single point, with a search for lower electronic states, in the DFT code, 59 runs (89 to 162 atoms): 15 to 33 s each on one H200.", "PBEsol single point, with a search for lower electronic states, in the DFT code, 59 runs (89 to 162 atoms): 10 to 24 s each on one H200.", "RPBE single point, with a search for lower electronic states, in the DFT code, 59 runs (89 to 162 atoms): 11 to 31 s each on one H200.", "r²SCAN single points on proposed structures in the DFT code, 6 runs (161 atoms): 8 to 22 s each on one H200.", "r²SCAN relaxation, 13 runs (161 atoms): 12 to 20 s each on one H100.", "r²SCAN climbing-image elastic band in the DFT code, 19 runs (161 atoms): 21 to 87 s each on one H100.", "r²SCAN single point, with a search for lower electronic states, in the DFT code, 26 runs (161 atoms): 23 to 41 s each on one H100.", "PBEsol single point, with a search for lower electronic states, in the DFT code, 26 runs (161 atoms): 14 to 29 s each on one H100.", "RPBE single point, with a search for lower electronic states, in the DFT code, 26 runs (161 atoms): 15 to 38 s each on one H100.", "r²SCAN vibrations, for some of the atoms, in the DFT code, 7 runs (161 atoms): 193 to 248 s each on one H100."]}